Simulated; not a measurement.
{"formula": "Y4CoBi", "space_group": "P2_1/c", "property": "orbital make-up of the electronic states", "method": {"name": "r²SCAN, with Löwdin's projections of the states", "program": "our DFT code", "known_error": "In our tests on 61 crystals, our DFT code and VASP agreed within 0.05 eV on a centre and 1 point on a share nine times in ten, but another choice of orbitals often changes a share by 10 to 60% of itself, and typically moves a centre by 0.1 eV, or by 0.3 for an early metal's d and 0.7 for a metal's p."}, "notes": ["Our DFT code projects the states on free atoms' orbitals, made orthogonal by Löwdin's method, and our own script averages over energy, so counts and shares are approximate.", "A shell's centre is the mean energy of the middle 80% of its filled states, over all its element's atoms, and its marks are the means around their 10% and 90% points. Its count includes its share of the bonds, so a formally empty shell has one too.", "Energies are from the Fermi level, and states are counted down to −12 eV, or −17 for Y 4d, Bi 6s and Bi 6p. A shell may have gaps between its marks, so its centre is a mean and needn't be a level. Weight in a distant band can pull a mark far out, and the centre too.", "Densities of states are of both spins, and are converged to about 5%, except beside narrow peaks and in dips. Those at the Fermi level are averaged over about 0.1 eV, so beside a steep edge they take in its tail.", "The rest of the states lies in shells that aren't named, such as most elements' outer s, or in no orbital, as between the atoms. Most metals' empty p shells aren't projected on, so their neighbours' counts and shares take in part of that weight.", "The d shell of Y is wide enough to take in part of the neighbours' states, so its weight in the filled states and at the Fermi level can be too high.", "These states are calculated without spin–orbit coupling, which would split Bi 6p.", "The remaining notes are on the crystal's structure and ground state.", "r²SCAN puts the magnetic metals Cr, Fe and Co too low in energy beside many of their compounds, so one that has been made can seem unstable, most of all where that element is among its competing phases.", "r²SCAN can give a metal moments that are too large, or that the real one lacks, and can choose the wrong order."], "caution": "The crystal's structure or ground state is in some doubt; see the notes after the results.", "structure": {"cell": {"a": 8.17, "b": 19.063, "c": 11.691, "beta": 134.2}, "sites": [["Y", "4e", 0.1392, 0.0664, 0.1172], ["Y", "4e", 0.1452, 0.7174, 0.627], ["Y", "4e", 0.2345, 0.6402, 0.3899], ["Y", "4e", 0.2394, 0.0483, 0.8717], ["Y", "4e", 0.2619, 0.5529, 0.1243], ["Y", "4e", 0.2878, 0.1407, 0.6322], ["Y", "4e", 0.3403, 0.2083, 0.3726], ["Y", "4e", 0.354, 0.562, 0.8673], ["Co", "4e", 0.1564, 0.0639, 0.3729], ["Co", "4e", 0.3979, 0.5418, 0.6314], ["Bi", "4e", 0.1016, 0.6894, 0.8772], ["Bi", "4e", 0.4003, 0.1917, 0.1231]], "relaxed_in": "r²SCAN", "starting_structure": "a calculated one from the Alexandria database"}, "values": {"filled_shells": {"Y 4d": {"electrons_per_atom": 2.1, "centre_eV": -1.56, "lower_mark_eV": -3.7, "upper_mark_eV": -0.4}, "Co 3d": {"electrons_per_atom": 7.8, "centre_eV": -1.8, "lower_mark_eV": -2.5, "upper_mark_eV": -0.8}, "Bi 6s": {"electrons_per_atom": 1.6, "centre_eV": -11.3, "lower_mark_eV": -11.6, "upper_mark_eV": -10.2}, "Bi 6p": {"electrons_per_atom": 3.8, "centre_eV": -2.9, "lower_mark_eV": -4.1, "upper_mark_eV": -1.2}}, "states_at_the_fermi_level_per_eV_per_atom": 0.41, "mean_states_per_eV_per_atom_in_ranges_from_the_fermi_level": {"−1.5 to 0 eV": 1.05, "−0.3 to 0 eV": 0.54, "0 to 0.3 eV": 0.57, "0 to 1.5 eV": 0.98}, "shares_at_the_fermi_level_percent": {"Y 4d": 68, "Co 3d": 12, "Bi 6p": 3, "the rest": 17}, "states_at_the_fermi_level_per_eV_per_atom_of_its_element": {"Y 4d": 0.42, "Co 3d": 0.29, "Bi 6s": 0.006, "Bi 6p": 0.062}}, "ground_state": {"method": "r²SCAN", "program": "our DFT code", "energy_above_hull_meV_per_atom": 54, "magnetic_order": "ferrimagnetic"}, "notes_on_the_results": {"notes": ["Within 1.5 eV of the Fermi level the density of states, per eV and atom and averaged over about 0.1 eV, is highest (1.39) at −1.00 eV. It stays above half of that from −1.73 to −0.23 eV, which reaches beyond those 1.5 eV. Within 1.5 eV of the Fermi level it is lowest (0.40) at −0.05 eV.", "The remaining notes are on the crystal's structure and ground state.", "The crystal's relaxation began in space group Pnma with 24 atoms in the primitive cell, and didn't keep that symmetry.", "Against the structure on which the magnetic orders were first compared, the lowest one's relaxation strains the crystal by up to 2.8% and shifts atoms by up to 0.40 Å."]}, "run_times": {"this_property": ["Our DFT code, r²SCAN single point with density of states (48 atoms, 75 k-points, 256-point k-mesh for the density of states, spin-polarised): 44 min on 16 vCPUs (Intel Xeon)."]}}